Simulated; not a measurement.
{"formula": "InGa", "space_group": "P2_1/m", "property": "orbital make-up of the electronic states", "method": {"name": "r²SCAN, with Löwdin's projections of the states", "program": "our DFT code", "known_error": "In our tests on 61 crystals, our DFT code and VASP agreed within 0.05 eV on a centre and 1 point on a share nine times in ten, but another choice of orbitals often changes a share by 10 to 60% of itself, and typically moves a centre by 0.1 eV, or by 0.3 for an early metal's d and 0.7 for a metal's p."}, "notes": ["Our DFT code projects the states on free atoms' orbitals, made orthogonal by Löwdin's method, and our own script averages over energy, so counts and shares are approximate.", "A shell's centre is the mean energy of the middle 80% of its filled states, over all its element's atoms, and its marks are the means around their 10% and 90% points. Its count includes its share of the bonds, so a formally empty shell has one too.", "Energies are from the Fermi level, and states are counted down to −17 eV. A shell may have gaps between its marks, so its centre is a mean and needn't be a level. Weight in a distant band can pull a mark far out, and the centre too.", "Densities of states are of both spins, and are converged to about 5%, except beside narrow peaks and in dips. Those at the Fermi level are averaged over about 0.1 eV, so beside a steep edge they take in its tail.", "The rest of the states lies in shells that aren't named, such as most elements' outer s, or in no orbital, as between the atoms.", "These states are calculated without spin–orbit coupling, which would split In 5p."], "values": {"filled_shells": {"In 5s": {"electrons_per_atom": 1.2, "centre_eV": -4.69, "lower_mark_eV": -8.9, "upper_mark_eV": -1.1}, "In 5p": {"electrons_per_atom": 1.6, "centre_eV": -3.92, "lower_mark_eV": -8.8, "upper_mark_eV": -0.7}, "Ga 4s": {"electrons_per_atom": 1.2, "centre_eV": -5.77, "lower_mark_eV": -9.6, "upper_mark_eV": -1.5}, "Ga 4p": {"electrons_per_atom": 2.0, "centre_eV": -3.65, "lower_mark_eV": -8.2, "upper_mark_eV": -0.7}}, "states_at_the_fermi_level_per_eV_per_atom": 0.35, "mean_states_per_eV_per_atom_in_ranges_from_the_fermi_level": {"−1.5 to 0 eV": 0.4, "−0.3 to 0 eV": 0.36, "0 to 0.3 eV": 0.37, "0 to 1.5 eV": 0.42}, "shares_at_the_fermi_level_percent": {"Ga 4p": 41, "In 5p": 32, "In 5s": 14, "Ga 4s": 11, "the rest": 2}, "states_at_the_fermi_level_per_eV_per_atom_of_its_element": {"In 5s": 0.1, "In 5p": 0.23, "Ga 4s": 0.076, "Ga 4p": 0.29}}, "structure": {"cell": {"a": 4.499, "b": 3.624, "c": 5.841, "beta": 109.33}, "sites": [["In", "2e", 0.211, 0.25, 0.3082], ["Ga", "2e", 0.3295, 0.25, 0.8323]], "relaxed_in": "r²SCAN", "starting_structure": "a calculated one from the Alexandria database"}, "ground_state": {"method": "r²SCAN", "program": "our DFT code", "energy_above_hull_meV_per_atom": 58, "magnetic_order": "none"}, "notes_on_the_results": {"notes": ["Within 1.5 eV of the Fermi level the density of states, per eV and atom and averaged over about 0.1 eV, is highest (0.45) at −1.45 eV. Within 1.5 eV of the Fermi level it is lowest (0.35) at the Fermi level."]}, "run_times": {"this_property": ["Our DFT code, r²SCAN single point with density of states (4 atoms, 630 k-points, 3,456-point k-mesh for the density of states): 17 s on 16 vCPUs (AMD EPYC)."]}}